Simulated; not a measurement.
{"formula": "SrZr4(PO4)6", "space_group": "R-3", "property": "shifts of the vibrations at Γ with pressure", "method": {"name": "harmonic modes at Γ, from force constants by perturbation theory in r²SCAN, in cells with 2% less and more volume, with the shape and atoms relaxed", "program": "The DFT code, with our own scripts for the modes and their slopes", "known_error": "In our tests on 14 insulators without moments, half of 62 measured slopes, all under 10 cm⁻¹ per GPa, were met within 0.4, and nine in ten within 1.1."}, "notes": ["A Grüneisen parameter is −d ln ν/d ln V, and a slope is that times the frequency over the bulk modulus, both at zero pressure and 0 K.", "Under 50 cm⁻¹ neither a Grüneisen parameter nor a slope counts as a value, since a small error in the forces can change them much.", "In our tests, two codes' Grüneisen parameters differed by up to 0.15 for lines above 170 cm⁻¹, and mostly by up to 0.4 for those from 90 to 150, and none under 90 was compared. For a line near 90 cm⁻¹ that pressure softens fast, they were −5.9 and −4.4.", "Polar modes are taken at their transverse frequencies.", "The remaining notes are on the crystal's structure and ground state.", "The gap in r²SCAN is typically 20 to 30% too narrow, by our tests."], "values": {"highest_mode_slope_cm-1_per_GPa": null, "highest_mode_gruneisen_parameter": null, "least_gruneisen_parameter_of_modes_from_50_cm-1": null, "modes": [{"frequency_cm-1": 44, "symmetry": "Eu", "allowed_in": "infrared", "gruneisen_parameter": null, "slope_cm-1_per_GPa": null, "kinetic_energy_and_motion": "Sr 67%, O 27%"}, {"frequency_cm-1": 70, "symmetry": "Eg", "allowed_in": "Raman", "gruneisen_parameter": null, "slope_cm-1_per_GPa": null, "kinetic_energy_and_motion": "O 87%; turns PO₄ groups"}, {"frequency_cm-1": 103, "symmetry": "Eu", "allowed_in": "infrared", "gruneisen_parameter": -0.8, "slope_cm-1_per_GPa": -1.5, "kinetic_energy_and_motion": "O 67%, Sr 19%"}, {"frequency_cm-1": 108, "symmetry": "Ag", "allowed_in": "Raman", "gruneisen_parameter": null, "slope_cm-1_per_GPa": null, "kinetic_energy_and_motion": "O 61%, Zr 37%; turns PO₄ groups"}, {"frequency_cm-1": 119, "symmetry": "Au", "allowed_in": "infrared", "gruneisen_parameter": null, "slope_cm-1_per_GPa": null, "kinetic_energy_and_motion": "O 66%; turns PO₄ groups"}, {"frequency_cm-1": 120, "symmetry": "Eg", "allowed_in": "Raman", "gruneisen_parameter": -1.7, "slope_cm-1_per_GPa": -3.5, "kinetic_energy_and_motion": "Zr 51%, O 36%"}, {"frequency_cm-1": 127, "symmetry": "Eg", "allowed_in": "Raman", "gruneisen_parameter": null, "slope_cm-1_per_GPa": null, "kinetic_energy_and_motion": "O 77%"}, {"frequency_cm-1": 132, "symmetry": "Ag", "allowed_in": "Raman", "gruneisen_parameter": null, "slope_cm-1_per_GPa": null, "kinetic_energy_and_motion": "O 67%, Zr 17%, P 16%"}, {"frequency_cm-1": 151, "symmetry": "Eu", "allowed_in": "infrared", "gruneisen_parameter": -0.8, "slope_cm-1_per_GPa": -2.0, "kinetic_energy_and_motion": "Zr 42%, O 41%"}, {"frequency_cm-1": 152, "symmetry": "Au", "allowed_in": "infrared", "gruneisen_parameter": -0.2, "slope_cm-1_per_GPa": -0.6, "kinetic_energy_and_motion": "O 69%, P 25%; shifts PO₄ groups"}, {"frequency_cm-1": 154, "symmetry": "Ag", "allowed_in": "Raman", "gruneisen_parameter": null, "slope_cm-1_per_GPa": null, "kinetic_energy_and_motion": "O 71%, Zr 15%"}, {"frequency_cm-1": 159, "symmetry": "Au", "allowed_in": "infrared", "gruneisen_parameter": null, "slope_cm-1_per_GPa": null, "kinetic_energy_and_motion": "Sr 48%, O 47%"}, {"frequency_cm-1": 161, "symmetry": "Ag", "allowed_in": "Raman", "gruneisen_parameter": 1.8, "slope_cm-1_per_GPa": 4.9, "kinetic_energy_and_motion": "O 60%, Zr 23%, P 18%"}, {"frequency_cm-1": 164, "symmetry": "Eg", "allowed_in": "Raman", "gruneisen_parameter": -0.3, "slope_cm-1_per_GPa": -0.9, "kinetic_energy_and_motion": "O 55%, Zr 31%"}, {"frequency_cm-1": 186, "symmetry": "Au", "allowed_in": "infrared", "gruneisen_parameter": null, "slope_cm-1_per_GPa": null, "kinetic_energy_and_motion": "O 81%; turns PO₄ groups"}, {"frequency_cm-1": 197, "symmetry": "Eu", "allowed_in": "infrared", "gruneisen_parameter": null, "slope_cm-1_per_GPa": null, "kinetic_energy_and_motion": "O 81%; turns PO₄ groups"}, {"frequency_cm-1": 197, "symmetry": "Eg", "allowed_in": "Raman", "gruneisen_parameter": 0.7, "slope_cm-1_per_GPa": 2.3, "kinetic_energy_and_motion": "O 84%"}, {"frequency_cm-1": 216, "symmetry": "Ag", "allowed_in": "Raman", "gruneisen_parameter": 1.26, "slope_cm-1_per_GPa": 4.5, "kinetic_energy_and_motion": "O 85%"}, {"frequency_cm-1": 226, "symmetry": "Eu", "allowed_in": "infrared", "gruneisen_parameter": null, "slope_cm-1_per_GPa": null, "kinetic_energy_and_motion": "O 84%; turns PO₄ groups"}, {"frequency_cm-1": 230, "symmetry": "Au", "allowed_in": "infrared", "gruneisen_parameter": -0.19, "slope_cm-1_per_GPa": -0.7, "kinetic_energy_and_motion": "O 73%, Zr 19%; turns PO₄ groups"}, {"frequency_cm-1": 231, "symmetry": "Ag", "allowed_in": "Raman", "gruneisen_parameter": 0.36, "slope_cm-1_per_GPa": 1.4, "kinetic_energy_and_motion": "Zr 58%, O 40%"}, {"frequency_cm-1": 250, "symmetry": "Eu", "allowed_in": "infrared", "gruneisen_parameter": 0.55, "slope_cm-1_per_GPa": 2.3, "kinetic_energy_and_motion": "O 59%, Zr 37%"}, {"frequency_cm-1": 267, "symmetry": "Eg", "allowed_in": "Raman", "gruneisen_parameter": 1.41, "slope_cm-1_per_GPa": 6.3, "kinetic_energy_and_motion": "O 82%"}, {"frequency_cm-1": 274, "symmetry": "Eu", "allowed_in": "infrared", "gruneisen_parameter": 1.18, "slope_cm-1_per_GPa": 5.3, "kinetic_energy_and_motion": "O 71%, Zr 18%"}, {"frequency_cm-1": 275, "symmetry": "Au", "allowed_in": "infrared", "gruneisen_parameter": 1.18, "slope_cm-1_per_GPa": 5.4, "kinetic_energy_and_motion": "O 50%, Zr 39%"}, {"frequency_cm-1": 285, "symmetry": "Ag", "allowed_in": "Raman", "gruneisen_parameter": 0.73, "slope_cm-1_per_GPa": 3.5, "kinetic_energy_and_motion": "O 62%, Zr 33%"}, {"frequency_cm-1": 286, "symmetry": "Eg", "allowed_in": "Raman", "gruneisen_parameter": 0.92, "slope_cm-1_per_GPa": 4.4, "kinetic_energy_and_motion": "Zr 52%, O 43%"}, {"frequency_cm-1": 292, "symmetry": "Au", "allowed_in": "infrared", "gruneisen_parameter": 0.79, "slope_cm-1_per_GPa": 3.9, "kinetic_energy_and_motion": "O 58%, Zr 32%"}, {"frequency_cm-1": 314, "symmetry": "Eu", "allowed_in": "infrared", "gruneisen_parameter": 0.73, "slope_cm-1_per_GPa": 3.8, "kinetic_energy_and_motion": "O 69%, Zr 24%"}, {"frequency_cm-1": 318, "symmetry": "Au", "allowed_in": "infrared", "gruneisen_parameter": 0.79, "slope_cm-1_per_GPa": 4.2, "kinetic_energy_and_motion": "O 63%, Zr 30%"}, {"frequency_cm-1": 323, "symmetry": "Eg", "allowed_in": "Raman", "gruneisen_parameter": 0.85, "slope_cm-1_per_GPa": 4.5, "kinetic_energy_and_motion": "O 72%, Zr 21%"}, {"frequency_cm-1": 368, "symmetry": "Ag", "allowed_in": "Raman", "gruneisen_parameter": 0.81, "slope_cm-1_per_GPa": 5.0, "kinetic_energy_and_motion": "O 81%, P 18%; shifts PO₄ groups"}, {"frequency_cm-1": 375, "symmetry": "Eu", "allowed_in": "infrared", "gruneisen_parameter": 0.14, "slope_cm-1_per_GPa": 0.9, "kinetic_energy_and_motion": "O 98%; bends PO₄ groups"}, {"frequency_cm-1": 404, "symmetry": "Eg", "allowed_in": "Raman", "gruneisen_parameter": 0.07, "slope_cm-1_per_GPa": 0.5, "kinetic_energy_and_motion": "O 94%; bends PO₄ groups"}, {"frequency_cm-1": 413, "symmetry": "Ag", "allowed_in": "Raman", "gruneisen_parameter": 0.07, "slope_cm-1_per_GPa": 0.5, "kinetic_energy_and_motion": "O 97%; bends PO₄ groups"}, {"frequency_cm-1": 418, "symmetry": "Eu", "allowed_in": "infrared", "gruneisen_parameter": 0.57, "slope_cm-1_per_GPa": 3.9, "kinetic_energy_and_motion": "O 98%; bends PO₄ groups"}, {"frequency_cm-1": 419, "symmetry": "Au", "allowed_in": "infrared", "gruneisen_parameter": 0.18, "slope_cm-1_per_GPa": 1.3, "kinetic_energy_and_motion": "O 94%; bends PO₄ groups"}, {"frequency_cm-1": 434, "symmetry": "Eg", "allowed_in": "Raman", "gruneisen_parameter": 0.42, "slope_cm-1_per_GPa": 3.0, "kinetic_energy_and_motion": "O 97%; bends PO₄ groups"}, {"frequency_cm-1": 436, "symmetry": "Ag", "allowed_in": "Raman", "gruneisen_parameter": 0.87, "slope_cm-1_per_GPa": 6.3, "kinetic_energy_and_motion": "O 97%; bends PO₄ groups"}, {"frequency_cm-1": 438, "symmetry": "Au", "allowed_in": "infrared", "gruneisen_parameter": 0.62, "slope_cm-1_per_GPa": 4.5, "kinetic_energy_and_motion": "O 88%; bends PO₄ groups"}, {"frequency_cm-1": 544, "symmetry": "Eu", "allowed_in": "infrared", "gruneisen_parameter": 0.14, "slope_cm-1_per_GPa": 1.3, "kinetic_energy_and_motion": "O 62%, P 36%; bends PO₄ groups"}, {"frequency_cm-1": 544, "symmetry": "Eg", "allowed_in": "Raman", "gruneisen_parameter": 0.07, "slope_cm-1_per_GPa": 0.6, "kinetic_energy_and_motion": "O 62%, P 38%; bends PO₄ groups"}, {"frequency_cm-1": 563, "symmetry": "Au", "allowed_in": "infrared", "gruneisen_parameter": 0.38, "slope_cm-1_per_GPa": 3.6, "kinetic_energy_and_motion": "O 65%, P 32%; bends PO₄ groups"}, {"frequency_cm-1": 567, "symmetry": "Ag", "allowed_in": "Raman", "gruneisen_parameter": 0.32, "slope_cm-1_per_GPa": 3.0, "kinetic_energy_and_motion": "O 64%, P 36%; bends PO₄ groups"}, {"frequency_cm-1": 577, "symmetry": "Eu", "allowed_in": "infrared", "gruneisen_parameter": 0.34, "slope_cm-1_per_GPa": 3.3, "kinetic_energy_and_motion": "O 56%, P 39%; bends PO₄ groups"}, {"frequency_cm-1": 578, "symmetry": "Au", "allowed_in": "infrared", "gruneisen_parameter": 0.38, "slope_cm-1_per_GPa": 3.7, "kinetic_energy_and_motion": "O 55%, P 43%; bends PO₄ groups"}, {"frequency_cm-1": 585, "symmetry": "Ag", "allowed_in": "Raman", "gruneisen_parameter": 0.28, "slope_cm-1_per_GPa": 2.7, "kinetic_energy_and_motion": "O 61%, P 32%; bends PO₄ groups"}, {"frequency_cm-1": 598, "symmetry": "Eg", "allowed_in": "Raman", "gruneisen_parameter": 0.42, "slope_cm-1_per_GPa": 4.2, "kinetic_energy_and_motion": "O 64%, P 30%; bends PO₄ groups"}, {"frequency_cm-1": 629, "symmetry": "Au", "allowed_in": "infrared", "gruneisen_parameter": 0.27, "slope_cm-1_per_GPa": 2.9, "kinetic_energy_and_motion": "O 61%, P 39%; bends PO₄ groups"}, {"frequency_cm-1": 632, "symmetry": "Eg", "allowed_in": "Raman", "gruneisen_parameter": 0.31, "slope_cm-1_per_GPa": 3.2, "kinetic_energy_and_motion": "O 65%, P 32%; bends PO₄ groups"}, {"frequency_cm-1": 644, "symmetry": "Eu", "allowed_in": "infrared", "gruneisen_parameter": 0.28, "slope_cm-1_per_GPa": 3.0, "kinetic_energy_and_motion": "O 69%, P 27%; bends PO₄ groups"}, {"frequency_cm-1": 659, "symmetry": "Ag", "allowed_in": "Raman", "gruneisen_parameter": 0.34, "slope_cm-1_per_GPa": 3.7, "kinetic_energy_and_motion": "O 70%, P 24%; bends PO₄ groups"}, {"frequency_cm-1": 981, "symmetry": "Eu", "allowed_in": "infrared", "gruneisen_parameter": null, "slope_cm-1_per_GPa": null, "kinetic_energy_and_motion": "O 62%, P 38%; stretches P–O antisymmetrically"}, {"frequency_cm-1": 991, "symmetry": "Eg", "allowed_in": "Raman", "gruneisen_parameter": 0.59, "slope_cm-1_per_GPa": 9.8, "kinetic_energy_and_motion": "O 65%, P 35%; stretches P–O antisymmetrically"}, {"frequency_cm-1": 1017, "symmetry": "Au", "allowed_in": "infrared", "gruneisen_parameter": null, "slope_cm-1_per_GPa": null, "kinetic_energy_and_motion": "O 62%, P 38%; stretches P–O antisymmetrically"}, {"frequency_cm-1": 1019, "symmetry": "Eu", "allowed_in": "infrared", "gruneisen_parameter": 0.47, "slope_cm-1_per_GPa": 7.9, "kinetic_energy_and_motion": "O 64%, P 36%; stretches P–O antisymmetrically"}, {"frequency_cm-1": 1021, "symmetry": "Ag", "allowed_in": "Raman", "gruneisen_parameter": null, "slope_cm-1_per_GPa": null, "kinetic_energy_and_motion": "O 61%, P 39%; stretches P–O antisymmetrically"}, {"frequency_cm-1": 1022, "symmetry": "Eg", "allowed_in": "Raman", "gruneisen_parameter": 0.49, "slope_cm-1_per_GPa": 8.4, "kinetic_energy_and_motion": "O 64%, P 36%; stretches P–O antisymmetrically"}, {"frequency_cm-1": 1036, "symmetry": "Eg", "allowed_in": "Raman", "gruneisen_parameter": null, "slope_cm-1_per_GPa": null, "kinetic_energy_and_motion": "O 67%, P 33%; stretches P–O antisymmetrically"}, {"frequency_cm-1": 1038, "symmetry": "Ag", "allowed_in": "Raman", "gruneisen_parameter": null, "slope_cm-1_per_GPa": null, "kinetic_energy_and_motion": "O 63%, P 36%; stretches P–O antisymmetrically"}, {"frequency_cm-1": 1039, "symmetry": "Eu", "allowed_in": "infrared", "gruneisen_parameter": null, "slope_cm-1_per_GPa": null, "kinetic_energy_and_motion": "O 73%, P 27%; stretches P–O"}, {"frequency_cm-1": 1048, "symmetry": "Au", "allowed_in": "infrared", "gruneisen_parameter": null, "slope_cm-1_per_GPa": null, "kinetic_energy_and_motion": "O 95%; stretches P–O symmetrically"}, {"frequency_cm-1": 1059, "symmetry": "Eg", "allowed_in": "Raman", "gruneisen_parameter": null, "slope_cm-1_per_GPa": null, "kinetic_energy_and_motion": "O 87%; stretches P–O"}, {"frequency_cm-1": 1060, "symmetry": "Eu", "allowed_in": "infrared", "gruneisen_parameter": null, "slope_cm-1_per_GPa": null, "kinetic_energy_and_motion": "O 84%, P 16%; stretches P–O"}, {"frequency_cm-1": 1078, "symmetry": "Ag", "allowed_in": "Raman", "gruneisen_parameter": null, "slope_cm-1_per_GPa": null, "kinetic_energy_and_motion": "O 94%; stretches P–O"}, {"frequency_cm-1": 1179, "symmetry": "Au", "allowed_in": "infrared", "gruneisen_parameter": 0.37, "slope_cm-1_per_GPa": 7.2, "kinetic_energy_and_motion": "O 69%, P 31%; stretches P–O antisymmetrically"}, {"frequency_cm-1": 1212, "symmetry": "Ag", "allowed_in": "Raman", "gruneisen_parameter": null, "slope_cm-1_per_GPa": null, "kinetic_energy_and_motion": "O 65%, P 35%; stretches P–O antisymmetrically"}, {"frequency_cm-1": 1214, "symmetry": "Au", "allowed_in": "infrared", "gruneisen_parameter": null, "slope_cm-1_per_GPa": null, "kinetic_energy_and_motion": "O 66%, P 34%; stretches P–O antisymmetrically"}], "bulk_modulus_GPa": 60, "percent_change_of_axes_for_1_percent_of_volume": {"a": 0.49, "c": 0.02}}, "structure": {"cell": {"a": 8.738, "c": 23.458}, "sites": [["Sr", "3a", 0, 0, 0], ["Zr", "6c", 0, 0, 0.1496], ["Zr", "6c", 0, 0, 0.3559], ["P", "18f", 0.0083, 0.2907, 0.7476], ["O", "18f", 0.0025, 0.1822, 0.0881], ["O", "18f", 0.0035, 0.8086, 0.1972], ["O", "18f", 0.0568, 0.2201, 0.4029], ["O", "18f", 0.0652, 0.2187, 0.6975]], "relaxed_in": "r²SCAN", "starting_structure": "a calculated one from the Materials Project"}, "ground_state": {"method": "r²SCAN", "program": "dft", "energy_above_hull_meV_per_atom": 0, "magnetic_order": "none"}, "notes_on_the_results": {"notes": ["The lines at 70, 108, 119, 127, 132, 154, 159, 186, 197, 226, 981, 1017, 1021, 1036, 1038, 1039, 1048, 1059, 1060, 1078, 1212 and 1214 cm⁻¹ move too unevenly on the two sides to have a single slope. Squeezing and stretching give Grüneisen parameters of 1.54 and −4.48 at 70 cm⁻¹; 2.66 and −1.18 at 108 cm⁻¹; −1.58 and −4.06 at 119 cm⁻¹; 0.26 and −2.18 at 127 cm⁻¹; 5.11 and 1.86 at 132 cm⁻¹; 0.93 and −0.40 at 154 cm⁻¹; 2.89 and 1.19 at 159 cm⁻¹; 1.78 and 0.43 at 186 cm⁻¹; −0.44 and −1.29 at 197 cm⁻¹; 0.97 and 0.07 at 226 cm⁻¹; 0.39 and 0.65 at 981 cm⁻¹; 0.29 and 0.50 at 1017 cm⁻¹; 0.33 and 0.57 at 1021 cm⁻¹; 0.12 and 0.29 at 1036 cm⁻¹; 0.09 and 0.29 at 1038 cm⁻¹; 0.08 and 0.26 at 1039 cm⁻¹; 0.03 and 0.23 at 1048 cm⁻¹; 0.19 and 0.38 at 1059 cm⁻¹; 0.25 and 0.45 at 1060 cm⁻¹; 0.19 and 0.38 at 1078 cm⁻¹; 0.14 and 0.28 at 1212 cm⁻¹; −0.02 and 0.14 at 1214 cm⁻¹. Any other figure for such a line is the mean of the two sides', and counts as no value.", "A separate calculation of its harmonic spectrum, by frozen waves, found no imaginary mode at its own wavevectors."]}, "run_times": {"this_property": ["r²SCAN relaxation in a fixed cell, 7 runs (35 atoms, 98 k-points): from 20 s (3 steps) to 34 s (6 steps) on 16 vCPUs (AMD EPYC), summing to 3.0 min.", "r²SCAN DFPT Γ-point phonons with their ground state, 3 runs (35 atoms, 25 k-points): 63 to 77 s each on 16 vCPUs (AMD EPYC), summing to 3.5 min.", "Together these used 1.7 vCPU-hours."]}}